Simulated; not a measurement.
{"formula": "Rh3In", "space_group": "P6_3/mmc", "property": "band gap", "method": {"name": "HSE06, without phonons or spin–orbit coupling", "program": "dft", "known_error": "In our tests HSE06 closed several narrow gaps, of up to 0.3 eV, and an optical one of 0.75 eV. A zero can also be false where the real crystal has a lower symmetry."}, "caution": "The crystal's structure or ground state is in some doubt; see the notes after the results.", "values": {"band_gap_eV": 0.0, "band_gap_with_spin_orbit_eV": null}, "structure": {"cell": {"a": 5.567, "c": 4.5}, "sites": [["Rh", "6h", 0.8372, 0.6744, 0.25], ["In", "2c", "1/3", "2/3", 0.25]], "relaxed_in": "r²SCAN", "starting_structure": "a calculated one from the Materials Project"}, "ground_state": {"method": "r²SCAN", "program": "dft", "energy_above_hull_meV_per_atom": 56, "band_gap_eV": 0.0, "magnetic_order": "none"}, "notes_on_the_results": {"notes": ["HSE06 with spin–orbit coupling wasn't run, since so plain a metal would have no gap with it either.", "The remaining notes are on the crystal's structure and ground state.", "Another structure of this formula, one built by analogy with a form of Rh₃Ga, in space group I4/mmm, lies 12 meV per atom below the crystal."]}, "run_times": {"this_property": ["HSE06 single point with band energies (8 atoms, 150 k-points, bands at 8 k-points): 28 s on 16 vCPUs (Intel Xeon)."]}}